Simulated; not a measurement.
{"formula": "As", "space_group": "P-3m1", "property": "orbital make-up of the electronic states", "method": {"name": "r²SCAN+rVV10, with Löwdin's projections of the states", "program": "our DFT code", "known_error": "In our tests on 61 crystals, our DFT code and VASP agreed within 0.05 eV on a centre and 1 point on a share nine times in ten, but another choice of orbitals often changes a share by 10 to 60% of itself, and typically moves a centre by 0.1 eV, or by 0.3 for an early metal's d and 0.7 for a metal's p."}, "notes": ["Our DFT code projects the states on free atoms' orbitals, made orthogonal by Löwdin's method, and our own script averages over energy, so counts and shares are approximate.", "A shell's centre is the mean energy of the middle 80% of its filled states, over all its element's atoms, and its marks are the means around their 10% and 90% points. Its count includes its share of the bonds, so a formally empty shell has one too.", "Energies are from the Fermi level, and states are counted down to −17 eV. A shell may have gaps between its marks, so its centre is a mean and needn't be a level. Weight in a distant band can pull a mark far out, and the centre too.", "Densities of states are of both spins, and are converged to about 5%, except beside narrow peaks and in dips. Those at the Fermi level are averaged over about 0.1 eV, so beside a steep edge they take in its tail.", "The rest of the states lies in shells that aren't named, such as most elements' outer s, or in no orbital, as between the atoms."], "structure": {"cell": {"a": 3.586, "c": 4.535}, "sites": [["As", "2d", "1/3", "2/3", 0.1506]], "relaxed_in": "r²SCAN+rVV10", "starting_structure": "a calculated one from the Alexandria database"}, "values": {"filled_shells": {"As 4s": {"electrons_per_atom": 1.8, "centre_eV": -11.17, "lower_mark_eV": -14.7, "upper_mark_eV": -4.9}, "As 4p": {"electrons_per_atom": 3.2, "centre_eV": -4.12, "lower_mark_eV": -9.8, "upper_mark_eV": -1.9}}, "states_at_the_fermi_level_per_eV_per_atom": 0.11, "mean_states_per_eV_per_atom_in_ranges_from_the_fermi_level": {"−1.5 to 0 eV": 0.11, "−0.3 to 0 eV": 0.061, "0 to 0.3 eV": 0.14, "0 to 1.5 eV": 0.39}, "shares_at_the_fermi_level_percent": {"As 4p": 82, "As 4s": 13, "the rest": 4}, "states_at_the_fermi_level_per_eV_per_atom_of_its_element": {"As 4s": 0.014, "As 4p": 0.088}}, "ground_state": {"method": "r²SCAN+rVV10", "program": "our DFT code", "energy_above_hull_meV_per_atom": 6, "magnetic_order": "none"}, "notes_on_the_results": {"notes": ["Within 1.5 eV of the Fermi level the density of states, per eV and atom and averaged over about 0.1 eV, is highest (0.89) at the upper end of that range. Within 1.5 eV of the Fermi level it is lowest (0.052) at −0.25 eV.", "The remaining notes are on the crystal's structure and ground state.", "The crystal lies 6 meV per atom above another structure of this formula, a measured one (COD 9013006) in space group Cmce."]}, "run_times": {"this_property": ["Our DFT code, r²SCAN+rVV10 single point with density of states (2 atoms, 968 k-points, 6,615-point k-mesh for the density of states): 16 s on 4 vCPUs (Intel Xeon)."]}}